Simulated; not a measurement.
{"formula": "Sc2HfCo3", "space_group": "P4/mmm", "property": "optical response and colour of a metal", "method": {"name": "r²SCAN", "program": "dft", "known_error": "In our tests on 21 metals, its reflectance near 633 nm missed the measured one by 4 percentage points in the median, but by 19 to 28 in copper, TiN and AuAl₂, and in an earlier test by 38 in VN."}, "notes": ["The spectrum is that of independent particles, without local fields or spin–orbit coupling. The free electrons' damping isn't calculated, but taken as 0.1 eV. The transitions between bands are smeared by 0.1 eV, and their lifetimes, which would smooth peaks and dips, are left out.", "A reflectance is a flat surface's at normal incidence, and the colour is that of its mirror reflection in daylight. They and ε are means over polarisations. The film is free-standing and has that mean ε, and the sunlight is AM1.5G. The sphere is far smaller than the wavelength, and a value for a range is a mean over photon energy.", "These are the figures of the magnetic order that is given, and can change much with that order. The plasma energy and colour can be far off if the moments are false.", "The lowest plasmon is taken as the first energy at which ε₁ rises through zero with an ε₂ under 2, or under 5 if that zero is sharp. The strongest peak of energy loss can lie far higher. Over 8 eV ε₁ often grazes zero, so the plasmon can be many eV wide, and another zero could have counted. Its energy hasn't been tested against measurement.", "The remaining notes are on the crystal's structure and ground state.", "r²SCAN can give a metal moments that are too large, or that the real one lacks, and can choose the wrong order."], "structure": {"cell": {"a": 3.148, "c": 9.464}, "sites": [["Sc", "2g", 0, 0, 0.3355], ["Hf", "1a", 0, 0, 0], ["Co", "1d", 0.5, 0.5, 0.5], ["Co", "2h", 0.5, 0.5, 0.1599]], "relaxed_in": "r²SCAN", "starting_structure": "a calculated one from the Open Quantum Materials Database"}, "values": {"unscreened_plasma_energy_of_free_electrons_eV": 4.56, "polarisation_of_plasmon_and_onset": "none, as they are those of the mean ε", "lowest_plasmon_eV": 14.4, "interband_onset_eV": null, "reflectance_percent": {"450 nm": 50, "550 nm": 45, "633 nm": 42, "650 nm": 42}, "permittivity_at_633_nm": {"ε1": 9.1, "ε2": 14}, "interband_ε2": {"0.5 eV": 26, "0.75 eV": 10, "1 eV": 11, "1.25 eV": 12, "1.5 eV": 13, "2 eV": 14, "3 eV": 18, "5 eV": 12}, "colour_CIELAB": {"L*": 73, "a*": -2, "b*": -5, "C*": 5}, "sunlight_absorbed_by_an_opaque_piece_percent": 51, "daylight_through_a_10_nm_film_percent": 26, "width_of_hyperbolic_range_eV": 0.0, "absorption_of_a_small_sphere_in_water_um2_per_um3": {"400 to 700 nm": 11, "700 to 1350 nm": 7.5}, "mean_interband_ε2_from_800_to_2500_nm": 13}, "ground_state": {"method": "r²SCAN", "program": "dft", "energy_above_hull_meV_per_atom": 0, "magnetic_order": "ferromagnetic"}, "notes_on_the_results": {"notes": ["The free electrons' plasma energy is 4.56 eV (4.6 across c and 4.5 along c). The mean ε₁ first rises through zero at 1.07 eV, but with an ε₂ of 13 that is too damped to count as a plasmon. The lowest zero that is sharp, or has little loss, is the plasmon at 14.40 eV.", "Up to 8 eV, the mean ε₂ of the transitions between bands has a local peak of 20 at 2.8 eV. It is already over 1 at 0.3 eV, the lowest energy that is looked at, so no onset is given. A clear window, in which it stays under 1 just above the plasmon, is looked for only where the plasmon lies under 5 eV.", "The absorption of a small sphere of it in water has no strong, clear peak between 0.5 and 5 eV, but rises to 45 μm² per μm³ by 5 eV. The sphere's plasmon needs ε₁ near −3.5 and a small ε₂.", "From 0.99 eV to 1.11 eV, ε₁ is negative for one polarisation and positive for another, and that is the widest of several such stretches. But to count as hyperbolic it has to be larger in size than ε₂ in both, and no such range is 0.05 eV wide. Within that stretch it comes nearest at 1.04 eV, where ε is −2.6 + 14i across c and 2.3 + 12i along c."]}, "run_times": {"this_property": ["r²SCAN single point with independent-particle optics (6 atoms, 968 k-points, 484-point k-mesh for the optics, 112 bands, k·p interpolation between the k-points, spin-polarised): 2.4 min on 4 vCPUs (AMD EPYC)."]}}